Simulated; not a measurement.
{"series": "AlN with 2n Mg on cation sites and n Ta on cation sites, in a cell of 48 formula units, as a film at +3% strain", "what_changes": "the number n", "about": "These values are gathered from the members' own records, and the series may have further members that aren't given here. A pair of members is compared in the methods that have both. The methods disagree on it if two put it in opposite orders, each by more than any stated margin, and it's otherwise too close to tell if one is within that margin. Signs are counted likewise. A percentage is null where the mean size is within the margin. Agreement between methods doesn't show that they're right.", "quantities": [{"quantity": "the wurtzite phase's gap, in eV", "methods_and_checks": ["DFT, from structures that the learned potential PET-MAD proposed. Each semilocal functional has its own relaxations, and any other method is a single point on those of r²SCAN+rVV10. A film is a bulk cell, strained from its own composition's stress-free wurtzite phase. The gap counts a defect's level. The nearest checks against measurements follow. The HSE06 gap, against AlScN, AlBN, AlYN and ZnMgO films: 12% off on 13 values (mark 10%); the changes are 39% off; 7 of 8 go the right way. This missed our marks."], "members": [{"member": "n = 0 (Al48N48)", "r²SCAN+rVV10": 4.26, "r²SCAN": 4.27, "PBEsol": 3.51, "LDA": 3.8, "HSE06": 4.99, "G₀W₀@r²SCAN": 5.73}, {"member": "n = 4 (Al36Mg8Ta4N48)", "r²SCAN+rVV10": 2.46, "r²SCAN": 2.49, "PBEsol": 2.08, "LDA": 2.03, "HSE06": 3.29}, {"member": "n = 6 (Al30Mg12Ta6N48)", "r²SCAN+rVV10": 2.05, "r²SCAN": 2.08, "PBEsol": 1.77, "LDA": 1.72, "HSE06": 2.87}], "agreement": {"margin": 0.03, "all methods": {"on_each_member's_sign": {"agree": 3, "disagree": 0}, "on_each_pair's_order": {"agree": 3, "disagree": 0}}, "r²SCAN against r²SCAN+rVV10": {"on_each_member's_sign": {"agree": 3, "disagree": 0}, "on_each_pair's_order": {"agree": 3, "disagree": 0}, "mean_difference": 0.0233, "mean_absolute_difference_as_percent_of_the_mean_size": 0.8, "mean_absolute_difference_in_changes_between_members_as_percent_of_their_mean_size": 0.9}, "PBEsol against r²SCAN+rVV10": {"on_each_member's_sign": {"agree": 3, "disagree": 0}, "on_each_pair's_order": {"agree": 3, "disagree": 0}, "mean_difference": -0.47, "mean_absolute_difference_as_percent_of_the_mean_size": 16.1, "mean_absolute_difference_in_changes_between_members_as_percent_of_their_mean_size": 21.3}, "LDA against r²SCAN+rVV10": {"on_each_member's_sign": {"agree": 3, "disagree": 0}, "on_each_pair's_order": {"agree": 3, "disagree": 0}, "mean_difference": -0.407, "mean_absolute_difference_as_percent_of_the_mean_size": 13.9, "mean_absolute_difference_in_changes_between_members_as_percent_of_their_mean_size": 5.9}, "HSE06 against r²SCAN+rVV10": {"on_each_member's_sign": {"agree": 3, "disagree": 0}, "on_each_pair's_order": {"agree": 3, "disagree": 0}, "mean_difference": 0.793, "mean_absolute_difference_as_percent_of_the_mean_size": 27.1, "mean_absolute_difference_in_changes_between_members_as_percent_of_their_mean_size": 4.5}}}, {"quantity": "the barrier to uniform reversal by the layered hexagonal structure, in meV per formula unit", "methods_and_checks": ["DFT, from structures that the learned potential PET-MAD proposed. Each semilocal functional has its own relaxations, and any other method is a single point on those of r²SCAN+rVV10. A film is a bulk cell, strained from its own composition's stress-free wurtzite phase. A barrier is its top over the starting state, so it leaves out the larger climb from any lower structure on the way. Barriers have no measured values. The nearest checks against measurements follow, for r²SCAN+rVV10. The steepest slope of a uniform reversal's energy against its polarisation, in stress-free cells, against alloy films' coercive fields: 4.0 times as large on 9 values (mark 50%). This missed our marks. In clamped AlScN it's 6 times. Films switch by nuclei and moving walls. That slope's relative changes, against those of coercive fields: the changes are 39% off; 12 of 14 go the right way. This met our marks."], "members": [{"member": "n = 0 (Al48N48)", "r²SCAN+rVV10": 212.6, "r²SCAN": 221.2, "PBEsol": 183.5, "LDA": 182.8, "HSE06": 211.9, "RPA@r²SCAN": 219.0}, {"member": "n = 4 (Al36Mg8Ta4N48)", "r²SCAN+rVV10": 120.7, "r²SCAN": 130.7, "PBEsol": 94.9, "LDA": 87.5, "HSE06": 124.4}, {"member": "n = 6 (Al30Mg12Ta6N48)", "r²SCAN+rVV10": 49.9, "r²SCAN": 60.4, "PBEsol": 29.1, "LDA": 19.2, "HSE06": 55.1}], "agreement": {"margin": 2.0, "all methods": {"on_each_member's_sign": {"agree": 3, "disagree": 0}, "on_each_pair's_order": {"agree": 3, "disagree": 0}}, "r²SCAN against r²SCAN+rVV10": {"on_each_member's_sign": {"agree": 3, "disagree": 0}, "on_each_pair's_order": {"agree": 3, "disagree": 0}, "mean_difference": 9.7, "mean_absolute_difference_as_percent_of_the_mean_size": 7.6, "mean_absolute_difference_in_changes_between_members_as_percent_of_their_mean_size": 1.2}, "PBEsol against r²SCAN+rVV10": {"on_each_member's_sign": {"agree": 3, "disagree": 0}, "on_each_pair's_order": {"agree": 3, "disagree": 0}, "mean_difference": -25.2, "mean_absolute_difference_as_percent_of_the_mean_size": 19.8, "mean_absolute_difference_in_changes_between_members_as_percent_of_their_mean_size": 5.1}, "LDA against r²SCAN+rVV10": {"on_each_member's_sign": {"agree": 3, "disagree": 0}, "on_each_pair's_order": {"agree": 3, "disagree": 0}, "mean_difference": -31.2, "mean_absolute_difference_as_percent_of_the_mean_size": 24.5, "mean_absolute_difference_in_changes_between_members_as_percent_of_their_mean_size": 2.1}, "HSE06 against r²SCAN+rVV10": {"on_each_member's_sign": {"agree": 3, "disagree": 0}, "on_each_pair's_order": {"agree": 3, "disagree": 0}, "mean_difference": 2.73, "mean_absolute_difference_as_percent_of_the_mean_size": 2.5, "mean_absolute_difference_in_changes_between_members_as_percent_of_their_mean_size": 3.6}}}, {"quantity": "the barrier on the lowest free path found, in meV per formula unit", "methods_and_checks": ["DFT, from structures that the learned potential PET-MAD proposed. Each semilocal functional has its own relaxations, and any other method is a single point on those of r²SCAN+rVV10. A film is a bulk cell, strained from its own composition's stress-free wurtzite phase. A barrier is its top over the starting state, so it leaves out the larger climb from any lower structure on the way. On a free path the rows of atoms needn't reverse in step, so its barrier depends on the cell's size. The main method is r²SCAN+rVV10. The other methods have only the saddle that is highest in the main one. Barriers have no measured values. The nearest checks against measurements follow, for r²SCAN+rVV10. The steepest slope of a uniform reversal's energy against its polarisation, in stress-free cells, against alloy films' coercive fields: 4.0 times as large on 9 values (mark 50%). This missed our marks. In clamped AlScN it's 6 times. Films switch by nuclei and moving walls. That slope's relative changes, against those of coercive fields: the changes are 39% off; 12 of 14 go the right way. This met our marks."], "members": [{"member": "n = 0 (Al48N48)", "r²SCAN+rVV10": 81.3, "r²SCAN": 78.8, "PBEsol": 78.1, "LDA": 80.9, "HSE06": 79.1}, {"member": "n = 4 (Al36Mg8Ta4N48)", "r²SCAN+rVV10": 66.9, "r²SCAN": 65.6, "PBEsol": 62.3, "LDA": 63.7, "HSE06": 65.7}, {"member": "n = 6 (Al30Mg12Ta6N48)", "note": "Its own record lists a doubt. In PBEsol and LDA no saddle was found near the free path's top, so it has no value there.", "r²SCAN+rVV10": 47.1, "r²SCAN": 46.7, "HSE06": 46.4}], "agreement": {"margin": 2.0, "all methods": {"on_each_member's_sign": {"agree": 3, "disagree": 0}, "on_each_pair's_order": {"agree": 3, "disagree": 0}}, "r²SCAN against r²SCAN+rVV10": {"on_each_member's_sign": {"agree": 3, "disagree": 0}, "on_each_pair's_order": {"agree": 3, "disagree": 0}, "mean_difference": -1.4, "mean_absolute_difference_as_percent_of_the_mean_size": 2.2, "mean_absolute_difference_in_changes_between_members_as_percent_of_their_mean_size": 6.1}, "HSE06 against r²SCAN+rVV10": {"on_each_member's_sign": {"agree": 3, "disagree": 0}, "on_each_pair's_order": {"agree": 3, "disagree": 0}, "mean_difference": -1.37, "mean_absolute_difference_as_percent_of_the_mean_size": 2.1, "mean_absolute_difference_in_changes_between_members_as_percent_of_their_mean_size": 4.4}, "PBEsol against r²SCAN+rVV10": {"on_each_member's_sign": {"agree": 2, "disagree": 0}, "on_each_pair's_order": {"agree": 1, "disagree": 0}, "mean_difference": -3.9, "mean_absolute_difference_as_percent_of_the_mean_size": 5.3, "mean_absolute_difference_in_changes_between_members_as_percent_of_their_mean_size": 9.7}, "LDA against r²SCAN+rVV10": {"on_each_member's_sign": {"agree": 2, "disagree": 0}, "on_each_pair's_order": {"agree": 1, "disagree": 0}, "mean_difference": -1.8, "mean_absolute_difference_as_percent_of_the_mean_size": 2.4, "mean_absolute_difference_in_changes_between_members_as_percent_of_their_mean_size": 19.4}}}, {"quantity": "the polarisation that reverses by the layered hexagonal structure, in μC/cm²", "methods_and_checks": ["DFT, from structures that the learned potential PET-MAD proposed. Each semilocal functional has its own relaxations, and any other method is a single point on those of r²SCAN+rVV10. A film is a bulk cell, strained from its own composition's stress-free wurtzite phase. The nearest checks against measurements follow, for r²SCAN+rVV10. The polarisation, against the remanent one of AlScN, AlBN, AlYN, AlGdN, GaScN and ZnMgO films: 7% off on 15 values (mark 10%); the changes are 37% off; 6 of 6 go the right way. This met our marks."], "members": [{"member": "n = 0 (Al48N48)", "r²SCAN+rVV10": 121.0, "r²SCAN": 120.8, "PBEsol": 119.1, "LDA": 120.9}, {"member": "n = 4 (Al36Mg8Ta4N48)", "r²SCAN+rVV10": 110.8, "r²SCAN": 111.4, "PBEsol": 108.3, "LDA": 109.0}, {"member": "n = 6 (Al30Mg12Ta6N48)", "r²SCAN+rVV10": 102.1, "r²SCAN": 103.7, "PBEsol": 97.9, "LDA": 95.8}], "agreement": {"margin": 0.3, "all methods": {"on_each_member's_sign": {"agree": 3, "disagree": 0}, "on_each_pair's_order": {"agree": 3, "disagree": 0}}, "r²SCAN against r²SCAN+rVV10": {"on_each_member's_sign": {"agree": 3, "disagree": 0}, "on_each_pair's_order": {"agree": 3, "disagree": 0}, "mean_difference": 0.667, "mean_absolute_difference_as_percent_of_the_mean_size": 0.7, "mean_absolute_difference_in_changes_between_members_as_percent_of_their_mean_size": 9.5}, "PBEsol against r²SCAN+rVV10": {"on_each_member's_sign": {"agree": 3, "disagree": 0}, "on_each_pair's_order": {"agree": 3, "disagree": 0}, "mean_difference": -2.87, "mean_absolute_difference_as_percent_of_the_mean_size": 2.6, "mean_absolute_difference_in_changes_between_members_as_percent_of_their_mean_size": 12.2}, "LDA against r²SCAN+rVV10": {"on_each_member's_sign": {"agree": 3, "disagree": 0}, "on_each_pair's_order": {"agree": 3, "disagree": 0}, "mean_difference": -2.73, "mean_absolute_difference_as_percent_of_the_mean_size": 2.5, "mean_absolute_difference_in_changes_between_members_as_percent_of_their_mean_size": 32.8}}}]}